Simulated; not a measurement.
{"formula": "Ni2Pt", "space_group": "Pnma", "property": "band gap", "method": {"name": "HSE06, without phonons or spin–orbit coupling", "program": "dft", "known_error": "In our tests HSE06 closed several narrow gaps, of up to 0.3 eV, and an optical one of 0.75 eV. A zero can also be false where the real crystal has a lower symmetry."}, "notes": ["The remaining notes are on the crystal's structure and ground state.", "r²SCAN can give a metal moments that are too large, or that the real one lacks, and can choose the wrong order."], "values": {"band_gap_eV": 0.0}, "structure": {"cell": {"a": 5.169, "b": 3.699, "c": 7.735}, "sites": [["Ni", "4c", 0.1139, 0.25, 0.2473], ["Ni", "4c", 0.1267, 0.25, 0.9173], ["Pt", "4c", 0.1376, 0.25, 0.5893]], "relaxed_in": "r²SCAN", "starting_structure": "a calculated one from the Alexandria database"}, "ground_state": {"method": "r²SCAN", "program": "dft", "energy_above_hull_meV_per_atom": 6, "band_gap_eV": 0.0, "band_gap_with_spin_orbit_eV": 0.0, "magnetic_order": "ferromagnetic"}, "notes_on_the_results": {"notes": ["Neither spin has a gap at the Fermi level in HSE06."]}, "run_times": {"this_property": ["HSE06 single point with band energies (12 atoms, 108 k-points, bands at 12 k-points, spin-polarised): 1.9 min on 16 vCPUs (Intel Xeon).", "HSE06 single point (12 atoms, 108 k-points, spin-polarised): 1.8 min on 16 vCPUs (AMD EPYC).", "Together these used 58 vCPU-minutes."]}}